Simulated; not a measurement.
{"formula": "Sr6Sb2AsP", "space_group": "P2_1/c", "property": "refractive index and optical absorption", "method": {"name": "r²SCAN+rVV10 by independent particles, moved to HSE06's gap, without excitons, local fields, phonons or spin–orbit coupling", "program": "dft", "known_error": "In our tests on 54 crystals with direct gaps over 1.2 eV, it missed the refractive index measured below the gap by 3% on average, while Abbe numbers were about a quarter too high, and absorption near the edge was often only half the measured."}, "notes": ["The onsets share the error of HSE06's gap. In our tests on 150 semiconductors to which it gave 1 to 4 eV, HSE06 missed the measured gap by 0.3 eV on average, and was up to about 1 eV too narrow in ionic ones.", "The remaining notes are on the crystal's structure and ground state.", "The gap in r²SCAN+rVV10 is typically 20 to 30% too narrow, by our tests."], "caution": "Some of these results are doubtful; see the notes after them.", "structure": {"cell": {"a": 7.85, "b": 8.362, "c": 13.678, "beta": 125}, "sites": [["Sr", "4e", 0.1308, 0.1908, 0.4391], ["Sr", "4e", 0.2513, 0.6953, 0.4381], ["Sr", "4e", 0.3758, 0.0548, 0.2524], ["Sb", "4e", 0.227, 0.074, 0.7498], ["As", "2a", 0, 0, 0], ["P", "2d", 0.5, 0, 0.5]], "relaxed_in": "r²SCAN+rVV10", "starting_structure": "a calculated one from the Alexandria database"}, "values": {"refractive_index_at_long_wavelengths": 2.74, "electronic_permittivity": 7.49, "refractive_index_at_589_nm": 3.59, "refractive_index_at_589_nm_by_polarisation": {"at 9° from a": 3.48, "nearly perpendicular to the ab plane": 3.57, "along b": 3.71}, "birefringence_at_long_wavelengths": 0.069, "birefringence_at_589_nm": 0.231, "abbe_number": null, "onset_of_direct_absorption_at_1_per_μm_eV": 1.69, "onset_above_band_gap_eV": 0.14, "onset_of_direct_absorption_at_10_per_μm_eV": 2.2, "direct_absorption_at_589_nm_per_μm": 5.3, "efficiency_of_an_ideal_solar_cell_0.5_μm_thick_by_direct_absorption_percent": 26.5}, "ground_state": {"method": "r²SCAN+rVV10", "program": "dft", "energy_above_hull_meV_per_atom": 10, "magnetic_order": "none"}, "notes_on_the_results": {"notes": ["Every transition is moved up by 0.19 eV, which makes the least direct gap 1.55 eV, as in HSE06. That is also its band gap.", "The transition across r²SCAN+rVV10's least direct gap, at Γ, is allowed: its Kane energy 2|p|²/m is 1.02 eV, as a mean over polarisations. Another strong transition lies only 0.11 eV higher, and isn't counted.", "The polarisations' onsets lie close together: their spread, from where one reaches 1 per μm to where all do, is 0.07 eV.", "Up to 9 eV, the mean ε₂, smoothed, has peaks of 12 at 3.2 eV and 9.9 at 3.8 eV.", "Light of 589 nm lies above the direct gap, so the index there is the real part of a complex one, which we haven't tested and which can change fast with the wavelength. The mean index rises by 0.4693 from 656 to 486 nm, for an Abbe number of 5.5, which doesn't count, since the crystal absorbs at or near those wavelengths.", "Sunlight (AM1.5G) offers 27.3 mA/cm² above the band gap of 1.55 eV, of which a film 500 nm thick on a mirror, with no reflection at its front, absorbs 23.1. With only the radiative loss of a perfect absorber with that gap, a film's efficiency would be 26.5%.", "Spin–orbit coupling, which is left out, narrows the least direct gap by 0.08 eV, and may move the onsets by as much."]}, "run_times": {"this_property": ["HSE06 single point with band energies (20 atoms, 18 k-points, bands at 7 k-points): 36 s on 32 vCPUs (AMD EPYC).", "r²SCAN+rVV10 single point with independent-particle optics, 2 runs (20 atoms, 24 k-points): 32 s (1 k-point for the optics, 94 empty bands) and 12 min (184 empty bands) on 16 vCPUs (AMD EPYC).", "Together these used 3.7 vCPU-hours."]}}